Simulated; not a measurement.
{"formula": "Ba3VO6", "space_group": "Cmc2_1", "property": "refractive index and optical absorption", "method": {"name": "r²SCAN by independent particles, moved to HSE06's gap, without excitons, local fields, phonons or spin–orbit coupling", "program": "dft", "known_error": "We have no test on magnets, and in our tests on 54 other crystals with direct gaps over 1.2 eV, it missed the refractive index measured below the gap by 3% on average."}, "notes": ["In a magnet one shift for all transitions is crude, and those within an ion's own shell, which colour many such crystals, are missing. Its magnetic order, with its orbitals, has less symmetry than the given structure, and so adds to any difference between polarisations. Domains, or warmth, would average that part out.", "The onsets share the error of HSE06's gap. We have no test on such magnets, and in our tests on 44 magnetic insulators of 3d metals HSE06 missed the measured gap by 0.7 eV on average.", "Coordinates of k are in the reciprocal axes of the conventional cell.", "The remaining notes are on the crystal's structure and ground state.", "Where the moments lie on non-metals, the gap in r²SCAN can be far narrower than a hybrid functional's.", "r²SCAN can choose the wrong magnetic order, or give one to a crystal that really has none."], "caution": "Some of these results are doubtful; see the notes after them.", "structure": {"cell": {"a": 10.477, "b": 13.16, "c": 5.738}, "sites": [["Ba", "4a", 0, 0.107, 0], ["Ba", "8b", 0.1944, 0.3898, 0.0291], ["V", "4a", 0, 0.3044, 0.5707], ["O", "4a", 0, 0.295, 0.2711], ["O", "4a", 0, 0.4274, 0.6685], ["O", "8b", 0.1314, 0.2468, 0.6913], ["O", "8b", 0.1617, 0.0075, 0.267]], "relaxed_in": "r²SCAN", "starting_structure": "a calculated one from the Alexandria database"}, "values": {"refractive_index_at_long_wavelengths": 2.15, "electronic_permittivity": 4.77, "refractive_index_at_589_nm": 1.58, "refractive_index_at_589_nm_by_polarisation": {"along a": 1.91, "along b": 1.9, "along c": 0.93}, "birefringence_at_long_wavelengths": 0.848, "birefringence_at_589_nm": 0.98, "abbe_number": null, "onset_of_direct_absorption_at_1_per_μm_eV": 1.22, "onset_above_band_gap_eV": 0.1, "onset_of_direct_absorption_at_10_per_μm_eV": 1.26, "direct_absorption_at_589_nm_per_μm": 5.9, "efficiency_of_an_ideal_solar_cell_0.5_μm_thick_by_direct_absorption_percent": 28.5}, "ground_state": {"method": "r²SCAN", "program": "dft", "energy_above_hull_meV_per_atom": 99, "magnetic_order": "ferromagnetic", "kind_of_order_is_decided_in_this_method": false}, "notes_on_the_results": {"notes": ["Every transition is moved up by 0.54 eV, which makes the least direct gap 1.13 eV, as in HSE06. That is also its band gap, to within 0.02 eV.", "The transition across r²SCAN's least direct gap, at the zone-boundary point k = (0, 0, 0.5), is forbidden or nearly so: its Kane energy 2|p|²/m is under 0.01 eV. The first transition at that point whose mean Kane energy is 1 eV or more lies 0.14 eV higher.", "Some polarisation reaches 1 per μm at 1.21 eV, and at 3.56 eV all of them do, a spread of 2.35 eV. By axis, it is first reached at 1.65 eV along a, 2.61 eV along b and 1.21 eV along c. In between, the strongest absorption falls back to 0.83 per μm, at 3.16 eV.", "Up to 8 eV, the mean ε₂, smoothed, has peaks of 6.8 at 1.3 eV, 3.8 at 5.4 eV, 2.8 at 6.7 eV and 4.8 at 7.6 eV.", "Light of 589 nm lies above the direct gap, so the index there is the real part of a complex one, which we haven't tested and which can change fast with the wavelength. The mean index rises by 0.1434 from 656 to 486 nm, for an Abbe number of 4.1, which doesn't count, since the crystal absorbs at or near those wavelengths.", "The mean indices, the absorption, its onsets and the efficiency are from n and k averaged over the three principal polarisations, whose permittivities are the eigenvalues of the complex tensor. The electronic permittivity is the mean of those eigenvalues in the static limit, and so needn't be the mean index squared. At 589 nm the three polarisations have indices of 0.93, 1.90 and 1.91, and coefficients 4πk/λ of 16, 0.40 and 1.3 per μm. Where the polarisations differ much, a real film or powder can be far from their mean, depending on its grains' size and orientation.", "Sunlight (AM1.5G) offers 43.8 mA/cm² above the band gap of 1.12 eV, of which a film 500 nm thick on a mirror, with no reflection at its front, absorbs 37.6. With only the radiative loss of a perfect absorber with that gap, a film's efficiency would be 28.5%.", "The order of its orbitals, or a slight distortion, splits polarisations that the given structure makes alike, so the spread of the onsets is unsure, and the birefringence may owe something to that order.", "The remaining notes are on the crystal's structure and ground state.", "The magnetic order is undecided, since the lowest states are too close to rank with confidence.", "A distortion to a lower symmetry strains the crystal by up to 0.4% and shifts atoms by up to 0.10 Å, which is averaged out in the structure that is given."]}, "run_times": {"this_property": ["HSE06 single point with band energies (20 atoms, 18 k-points, bands at 3 k-points, spin-polarised): 80 s on 16 vCPUs (AMD EPYC).", "r²SCAN single point with independent-particle optics, 2 runs (20 atoms, 120 k-points, spin-polarised): 2.0 min (1 k-point for the optics, 68 empty bands) and 69 min (117 empty bands) on 16 vCPUs (AMD EPYC).", "Together these used 19 vCPU-hours."]}}